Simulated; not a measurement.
{"formula": "SnP2O3Cl8", "space_group": "P-1", "property": "surface energy and band edges", "of": {"face": "(0 1 0)", "termination": "Cl, with Cl at 0.76 Å, Cl at 0.92 Å and Cl at 1.79 Å beneath it as cut"}, "method": {"name": "r²SCAN+rVV10 on a slab, with HSE06 for the band edges that are marked so", "program": "dft", "known_error": "In our tests on ten faces, ionisation energies were on average 0.4 eV off in HSE06 and 0.8 in r²SCAN, and up to 1.1 and 1.7 too low (MgO), and seven faces' affinities 0.3 and 0.4 eV off on average, and up to 0.9 and 1.2; the surface energy is untested."}, "notes": ["Layers, chains or molecules can stay where the learned potential left them, with forces under the limit, so the outer atoms' moves are unsure.", "The cut isn't flat, but goes round some atoms.", "The cut breaks no bond between nearest neighbours.", "The slab is bare and stoichiometric. A learned potential (PET-OMat) chose its cut and starting positions, from which r²SCAN+rVV10 relaxed it, with its middle held. A reconstruction may have been missed.", "The values leave out spin–orbit coupling.", "The remaining notes are on the crystal's structure and ground state.", "In a crystal of molecules, the gap in r²SCAN+rVV10 was typically 35 to 45% narrower than by G₀W₀ in our tests."], "values": {"surface_energy_J_per_m2": 0.1, "ionisation_energy_eV": 7.66, "electron_affinity_eV": 3.85, "ionisation_energy_hse06_eV": 8.28, "electron_affinity_hse06_eV": 3.53, "gap_at_face_eV": 3.81, "tensile_surface_stress_averaged_over_directions_N_per_m": 0.0, "outer_atoms_move_out_from_slab_middle_A": {"Cl": -0.02}}, "structure": {"cell": {"a": 8.445, "b": 8.791, "c": 10.476, "alpha": 69.91, "beta": 71.09, "gamma": 65.12}, "sites": [["Sn", "2i", 0.094, 0.2085, 0.2598], ["P", "2i", 0.2148, 0.7865, 0.4349], ["P", "2i", 0.2256, 0.8065, 0.8731], ["O", "2i", 0.0527, 0.8096, 0.8639], ["O", "2i", 0.1393, 0.8034, 0.5824], ["O", "2i", 0.1459, 0.9378, 0.3201], ["Cl", "2i", 0.0423, 0.4883, 0.7987], ["Cl", "2i", 0.1826, 0.5865, 0.4113], ["Cl", "2i", 0.2189, 0.7965, 0.0651], ["Cl", "2i", 0.2528, 0.1777, 0.4222], ["Cl", "2i", 0.2777, 0.0156, 0.7573], ["Cl", "2i", 0.3359, 0.1735, 0.0687], ["Cl", "2i", 0.4293, 0.6065, 0.8194], ["Cl", "2i", 0.4794, 0.7194, 0.4018]], "relaxed_in": "r²SCAN+rVV10", "starting_structure": "a measured one from the Crystallography Open Database", "slab": {"atoms": 84, "thickness_A": 23.2, "surface_cell": {"a": 8.44, "b": 10.48, "gamma": 108.9}}}, "ground_state": {"method": "r²SCAN+rVV10", "program": "dft", "energy_above_hull_meV_per_atom": 0, "magnetic_order": "none"}, "run_times": {"this_property": ["The learned potential PET-OMat, first guess at the structure, which DFT may not use (28 atoms): 19 s on 4 vCPUs (AMD EPYC).", "The learned potential PET-OMat, screening and relaxations of candidate slabs, 3 runs (at most 128 atoms): from 2.5 min (1 face) to 15 min (13 faces) on 16 vCPUs (AMD EPYC), summing to 20 min.", "r²SCAN+rVV10 relaxation in a fixed cell, 6 runs (4 k-points, cell with vacuum): from 6.9 min (56 atoms, 7 steps) to 14 min (56 atoms, 12 steps) on 16 vCPUs, summing to 58 min.", "r²SCAN+rVV10 single point, 12 runs: from 19 s (28 atoms, 24 k-points) to 3.1 min (84 atoms, 6 k-points, cell with vacuum) on 16 vCPUs, summing to 16 min.", "r²SCAN+rVV10 single point with band energies, 4 runs: from 16 s (28 atoms, 12 k-points, bands at 1 k-point) to 7.8 min (84 atoms, 6 k-points, bands at 17 k-points, cell with vacuum) on 16 vCPUs, summing to 21 min.", "HSE06 single point with band energies (28 atoms, 12 k-points, bands at 1 k-point): 2.8 min on 32 vCPUs (AMD EPYC).", "HSE06 single point, 3 runs (56 atoms, 4 k-points, cell with vacuum): 47 min to 2.3 h each on 16 vCPUs, summing to 4.3 h.", "Together these used 100 vCPU-hours.", "These runs were for 3 cuts of its faces together."]}}